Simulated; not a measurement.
{"formula": "Y3Pd7Au2", "space_group": "R-3m", "property": "relaxed structure and formation energy", "method": {"name": "r²SCAN", "program": "dft", "known_error": "On alloys and other crystals with few anions or none in our tests, it missed measured formation enthalpies by 0.05 eV per atom and volumes by 1.5% on average. Its competing phases and elements may have used any of our builds. Put on one zero, their energies agreed within 0.13 meV per atom in nine of ten, but about one magnetic run in fifty ended in another state."}, "notes": ["A learned potential took the relaxation's first steps, and DFT finished it. No distortion of lower symmetry was looked for, except any that an order of spins or orbitals brings, so the crystal may be unstable against one.", "The values with spin–orbit coupling rest on a further run, with no atom moved. All the others leave it out.", "The hull is built from a list of measured and predicted phases of these elements, in the same method. Most of those were relaxed by a learned potential and then loosely by DFT, which in a few left the potential's cell as it was.", "In our tests the cohesive energies of 22 transition metals missed by 0.4 eV per atom on average, and a compound carries its elements' errors in proportion.", "The states at the Fermi level are averaged over about 0.1 eV.", "A label such as Y1 counts that element's sites, in the structure's order.", "The formation energy is relative to hcp Y (ferromagnetic in r²SCAN, unlike the real metal; the moments lower that metal by about 40 meV per Y atom), fcc Pd (ferromagnetic in r²SCAN, unlike the real metal; the moments lower that metal by about 10 meV per Pd atom) and fcc Au.", "Our list of phases has no other structure of this formula, so none was compared."], "values": {"formation_energy_eV_per_atom": -0.734, "energy_above_hull_meV_per_atom": 164, "cohesive_energy_eV_per_atom": 4.73, "band_gap_eV": 0.0, "states_at_fermi_level_per_eV_per_atom": 0.41, "unenhanced_sommerfeld_coefficient_mJ_per_K2_per_mol_of_atoms": 0.96, "density_g_per_cm3": 10.45, "volume_Å3_per_atom": 18.62, "magnetic_order": "none", "formation_energy_with_spin_orbit_eV_per_atom": -0.736, "band_gap_with_spin_orbit_eV": 0.0, "states_at_fermi_level_with_spin_orbit_per_eV_per_atom": 0.42, "dimensions_of_bonding": 3, "is_polar": false, "nearest_neighbours_Å": {"Pd–Pd": 2.66, "Pd–Au": 2.77, "Y–Pd": 3.04, "Y–Au": 3.11}, "neighbours": {"Y1": "6 Au at 3.11 Å, 12 Pd at 3.54 Å and 2 Y at 3.69 Å", "Y2": "12 Pd (6 at 3.04, 3 at 3.20 and 3 at 3.27 Å) and 4 Y (3 at 3.45 and 1 at 3.69 Å)", "Pd1": "6 Pd at 2.66 Å and 6 Y at 3.20 Å [icosahedron]", "Pd2": "5 Pd (3 at 2.66 and 2 at 2.73 Å), 2 Au at 2.77 and 2.78 Å and 5 Y (2 at 3.04, 1 at 3.27 and 2 at 3.54 Å) [icosahedron]", "Au": "6 Pd (3 at 2.77 and 3 at 2.78 Å), 3 Y at 3.11 Å and 3 Au at 3.11 Å"}, "lowest_mixture_of_other_formulas": [{"formula": "Y2Pd5Au", "space_group": "Pbam", "share_of_atoms": 0.933, "formation_energy_eV_per_atom": -0.907, "structure_is_from": "Alexandria"}, {"formula": "YAu3", "space_group": "Pmmn", "share_of_atoms": 0.067, "formation_energy_eV_per_atom": -0.759, "structure_is_from": "the Materials Project"}], "energy_above_that_mixture_meV_per_atom": 164}, "structure": {"cell": {"a": 5.39, "c": 26.64}, "sites": [["Y", "3a", 0, 0, 0], ["Y", "6c", 0, 0, 0.1387], ["Pd", "3b", 0, 0, 0.5], ["Pd", "18h", 0.1647, 0.8353, 0.2471], ["Au", "6c", 0, 0, 0.3337]], "relaxed_in": "r²SCAN", "before_relaxation": {"source": "a guess, made by putting other elements into a known structure and scaling its cell", "space_group": "R-3m", "cell": {"a": 5.457, "c": 26.51}, "sites": [["Y", "3a", 0, 0, 0], ["Y", "6c", 0, 0, 0.1395], ["Pd", "3b", 0, 0, 0.5], ["Pd", "18h", 0.1652, 0.8348, 0.2487], ["Au", "6c", 0, 0, 0.3333]]}}, "notes_on_the_results": {"notes": ["No lower state came from starting with parallel or opposed spins."]}, "run_times": {"relaxation_and_ground_state": ["The learned potential PET-MAD, first guess at the structure, which DFT may not use (12 atoms): 9 s on 4 vCPUs (AMD EPYC).", "r²SCAN single point, 9 runs (12 atoms): from 7 s (200 k-points, light settings) to 21 s (196 k-points, spin-polarised, light settings) on 4 vCPUs (AMD EPYC), summing to 2.1 min.", "r²SCAN single point, 3 runs (24 atoms, spin-polarised, light settings): from 14 s (98 k-points) to 26 s (100 k-points) on 16 vCPUs (AMD EPYC), summing to 56 s.", "r²SCAN relaxation (12 atoms, 196 k-points, 4 steps): 9 s on 16 vCPUs (AMD EPYC).", "r²SCAN single point with band energies (12 atoms, 242 k-points, bands at 98 k-points): 11 s on 16 vCPUs (AMD EPYC).", "r²SCAN single point with density of states (12 atoms, 108 k-points, 864-point k-mesh for the density of states): 10 s on 16 vCPUs (AMD EPYC).", "r²SCAN+SOC single point with density of states (12 atoms, 108 k-points, 864-point k-mesh for the density of states): 28 s on 16 vCPUs (AMD EPYC).", "Together these used 40 vCPU-minutes."]}}